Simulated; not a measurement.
{"formula": "IrB2", "space_group": "Pmmn", "property": "relaxed structure and formation energy", "method": {"name": "r²SCAN", "program": "our DFT code", "known_error": "On alloys and other crystals with few anions or none in our tests, it missed measured formation enthalpies by 0.05 eV per atom and volumes by 1.5% on average. Its competing phases and elements may have used one too. Put on one zero, their energies agreed within 0.13 meV per atom in nine of ten, but about one magnetic run in fifty ended in another state."}, "notes": ["A learned potential took the relaxation's first steps, and DFT finished it. No distortion of lower symmetry was looked for, except any that an order of spins or orbitals brings, so the crystal may be unstable against one.", "The values with spin–orbit coupling rest on a further run, with no atom moved. All the others leave it out. In our tests on six compounds, our DFT code and VASP differed by 0.01 eV per atom on average in the coupling's effect on the formation energy.", "The hull is built from a list of measured and predicted phases of these elements, in the same method. Most of those were relaxed by a learned potential and then loosely by DFT, which in a few left the potential's cell as it was.", "In our tests the cohesive energies of 22 transition metals missed by 0.4 eV per atom on average, and a compound carries its elements' errors in proportion.", "The states at the Fermi level are averaged over about 0.1 eV.", "The formation energy is relative to fcc Ir and α-rhombohedral B.", "Our list of phases has no other structure of this formula, so none was compared."], "values": {"formation_energy_eV_per_atom": -0.12, "energy_above_hull_meV_per_atom": 59, "cohesive_energy_eV_per_atom": 6.62, "band_gap_eV": 0.0, "states_at_fermi_level_per_eV_per_atom": 0.26, "unenhanced_sommerfeld_coefficient_mJ_per_K2_per_mol_of_atoms": 0.61, "density_g_per_cm3": 12.43, "volume_Å3_per_atom": 9.52, "magnetic_order": "none", "formation_energy_with_spin_orbit_eV_per_atom": -0.11, "band_gap_with_spin_orbit_eV": 0.0, "states_at_fermi_level_with_spin_orbit_per_eV_per_atom": 0.26, "dimensions_of_bonding": 3, "is_polar": false, "nearest_neighbours_Å": {"B–B": 1.81, "Ir–B": 2.15}, "neighbours": {"Ir": "8 B (2 at 2.15, 4 at 2.21 and 2 at 2.25 Å) and 6 Ir (4 at 3.06 and 2 at 3.14 Å)", "B": "3 B (1 at 1.81 and 2 at 2.04 Å) and 4 Ir (1 at 2.15, 2 at 2.21 and 1 at 2.25 Å)"}, "lowest_mixture_of_other_formulas": [{"formula": "Ir4B5", "space_group": "P2_1/m", "share_of_atoms": 0.75, "formation_energy_eV_per_atom": -0.238, "structure_is_from": "our own calculations"}, {"formula": "B", "share_of_atoms": 0.25}], "energy_above_that_mixture_meV_per_atom": 59}, "structure": {"origin_choice": 2, "cell": {"a": 3.142, "b": 4.527, "c": 4.015}, "sites": [["Ir", "2a", 0.25, 0.25, 0.1653], ["B", "4e", 0.25, 0.0505, 0.651]], "relaxed_in": "r²SCAN", "before_relaxation": {"source": "a calculated one from the Alexandria database", "space_group": "Pmmn", "origin_choice": 2, "cell": {"a": 3.163, "b": 4.535, "c": 4.041}, "sites": [["Ir", "2a", 0.25, 0.25, 0.164], ["B", "4e", 0.25, 0.0504, 0.6499]]}}, "notes_on_the_results": {"notes": ["The relaxed crystal is itself among the listed phases, one from Alexandria.", "No lower state came from starting with parallel spins."]}, "run_times": {"relaxation_and_ground_state": ["The learned potential PET-MAD, first guess at the structure, which DFT may not use (6 atoms): 12 s on 4 vCPUs (Intel Xeon).", "Our DFT code, r²SCAN single point, 5 runs (6 atoms): from 3 s (160 k-points, spin-polarised) to 21 s (1,512 k-points) on 4 vCPUs, summing to 46 s.", "Our DFT code, r²SCAN relaxation (6 atoms, 648 k-points, 7 steps): 12 s on 4 vCPUs (Intel Xeon Platinum 8488C).", "Our DFT code, r²SCAN single point with band energies (6 atoms, 756 k-points, bands at 596 k-points): 15 s on 4 vCPUs (Intel Xeon).", "Our DFT code, r²SCAN single point with density of states (6 atoms, 441 k-points, 3,528-point k-mesh for the density of states): 9 s on 4 vCPUs (Intel Xeon).", "Our DFT code, r²SCAN+SOC single point with density of states (6 atoms, 441 k-points, 3,528-point k-mesh for the density of states): 41 s on 16 vCPUs (AMD EPYC).", "Together these used 17 vCPU-minutes."]}}